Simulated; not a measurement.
{"formula": "Ti4SiB", "space_group": "P4/mcc", "property": "plasma frequency and Fermi velocity", "method": {"name": "r²SCAN", "program": "The DFT code and BoltzTraP2 26.3.1", "known_error": "In our tests on 28 metals, its plasma frequencies missed the measured ones by 13% in the median and were mostly too high, most of all in the magnets Fe and FeSn, at 1.7 and 2.6 times the measured."}, "notes": ["BoltzTraP2 interpolated the bands from 1950 irreducible k-points. The sums over the Fermi surface are at 300 K, without spin–orbit coupling. The plasma frequency is Drude's, unscreened. All electrons are taken to have one mean free path λ, which isn't calculated. Correlations that make electrons heavier are left out."], "structure": {"cell": {"a": 5.907, "c": 4.829}, "sites": [["Ti", "8m", 0.1749, 0.3555, 0], ["Si", "2a", 0, 0, 0.25], ["B", "2c", 0.5, 0.5, 0.25]], "relaxed_in": "r²SCAN", "starting_structure": "a calculated one from the Alexandria database"}, "values": {"plasma_frequency_eV": 3.44, "rms_fermi_velocity_1e5_m_per_s": 2.83, "resistivity_times_mean_free_path_1e-16_ohm_m2": 12.7, "lowest_plasma_frequency_eV": 2.88, "highest_plasma_frequency_eV": 4.33, "resistivity_times_mean_free_path_along_best_axis_1e-16_ohm_m2": 8.86, "resistivity_times_mean_free_path_along_worst_axis_1e-16_ohm_m2": 16.3}, "ground_state": {"method": "r²SCAN", "program": "dft", "energy_above_hull_meV_per_atom": 104, "magnetic_order": "none"}, "notes_on_the_results": {"notes": ["The plasma frequency is 2.88 eV in the ab plane and 4.33 along c, with a root mean square of 3.44. On their own k-mesh, these sums have 0.79 states per eV and atom at the Fermi level.", "The resistivity times λ is 16.3 × 10⁻¹⁶ Ω m² in the ab plane and 8.86 along c, with a harmonic mean of 12.7."]}, "run_times": {"this_property": ["r²SCAN single point with band energies (12 atoms, 250 k-points, bands at 58 k-points): 23 s on 4 vCPUs (Intel Xeon).", "r²SCAN single point with band energies, 9 runs (12 atoms, 250 k-points): from 8 s (bands at 125 k-points) to 21 s (bands at 774 k-points) on 16 vCPUs (Intel Xeon), summing to 2.3 min.", "BoltzTraP2, band interpolation and Boltzmann transport, 5 runs (12 atoms, 12 bands): from 3 s (58 irreducible k-points) to 26 s (1,950 irreducible k-points) on 4 vCPUs (AMD EPYC), summing to 42 s.", "Together these used 41 vCPU-minutes."]}}